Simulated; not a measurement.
{"formula": "Ba3Ta6Si4O26", "space_group": "P-62m", "property": "surface energy and band edges", "of": {"face": "(0 0 0 1)", "terminations": ["6 O, with 3 Ta at 0.32 Å beneath it as cut", "Ba3O3, with 6 O at 1.66 Å beneath it as cut"]}, "method": {"name": "r²SCAN on a slab, with HSE06 for the band edges that are marked so", "program": "dft", "known_error": "In our tests on ten faces, ionisation energies were on average 0.4 eV off in HSE06 and 0.8 in r²SCAN, and up to 1.1 and 1.7 too low (MgO), and seven faces' affinities 0.3 and 0.4 eV off on average, and up to 0.9 and 1.2; the surface energy is untested."}, "notes": ["The band edges are the crystal's own, and leave out the face's states in the gap, which either side may hold.", "The cut breaks 21.2 Ba–O (2.86 to 2.96 Å) and 4.2 Ta–O (1.98 Å) bonds per nm², for the two new faces together.", "The slab's two sides differ, so its energy and stress are their means, and any pair of numbers is in the order of the terminations.", "The slab is bare and stoichiometric. A learned potential (PET-OMat) chose its cut and starting positions, from which r²SCAN relaxed it, with its middle held. A reconstruction may have been missed.", "The values leave out spin–orbit coupling.", "The remaining notes are on the crystal's structure and ground state.", "In a wide-gap oxide of Ti, V, Nb, Ta, Mo or W, the gap in r²SCAN is typically 0 to 15% below the measured edge of absorption, by our tests."], "structure": {"cell": {"a": 9.034, "c": 7.737}, "sites": [["Ba", "3f", 0.3972, 0, 0], ["Ta", "6i", 0.7618, 0, 0.256], ["Si", "4h", "1/3", "2/3", 0.2933], ["O", "2d", "1/3", "2/3", 0.5], ["O", "3f", 0.773, 0, 0], ["O", "3g", 0.7197, 0, 0.5], ["O", "6i", 0.1786, 0, 0.2676], ["O", "12l", 0.1826, 0.6948, 0.2151]], "relaxed_in": "r²SCAN", "starting_structure": "a measured one from the Crystallography Open Database", "slab": {"atoms": 117, "thickness_A": 23.2, "surface_cell": {"a": 9.03, "b": 9.03, "gamma": 120.0}}}, "values": {"mean_surface_energy_J_per_m2": 1.14, "ionisation_energy_eV": [8.37, 3.7], "electron_affinity_eV": [4.74, 0.07], "ionisation_energy_hse06_eV": [9.1, 4.41], "electron_affinity_hse06_eV": [4.45, -0.24], "filled_surface_states_above_valence_top_eV": 1.39, "mean_tensile_surface_stress_averaged_over_directions_N_per_m": 1.7, "outer_atoms_move_out_from_slab_middle_A": [{"O": 0.03}, {"Ba": -0.26, "O": -0.07}]}, "ground_state": {"method": "r²SCAN", "program": "dft", "energy_above_hull_meV_per_atom": 0, "magnetic_order": "none"}, "run_times": {"this_property": ["The learned potential PET-OMat, first guess at the structure, which DFT may not use (39 atoms): 13 s on 4 vCPUs (Intel Xeon).", "The learned potential PET-OMat, screening and relaxations of candidate slabs, 4 runs: from 3.6 min (at most 128 atoms, 1 face) to 16 min (at most 200 atoms, 5 faces) on 16 vCPUs, summing to 35 min.", "r²SCAN relaxation in a fixed cell, 6 runs (cell with vacuum): from 55 s (117 atoms, 4 k-points, 7 steps) to 7.2 min (195 atoms, 15 k-points, 10 steps) on 16 vCPUs (AMD EPYC), summing to 16 min.", "r²SCAN single point, 12 runs: from 17 s (78 atoms, 4 k-points, cell with vacuum) to 5.6 min (195 atoms, 28 k-points, cell with vacuum) on 16 vCPUs (AMD EPYC), summing to 22 min.", "r²SCAN single point (39 atoms, 36 k-points): 31 s on 4 vCPUs (AMD EPYC).", "r²SCAN single point, 3 runs: from 26 s (39 atoms, 36 k-points) to 86 s (78 atoms, 9 k-points, cell with vacuum) on 4 vCPUs (Intel Xeon 6975P-C), summing to 3.0 min.", "r²SCAN single point with band energies, 2 runs (117 atoms, 9 k-points, cell with vacuum): 74 s (bands at 6 k-points) and 2.2 min (bands at 14 k-points) on 16 vCPUs (AMD EPYC).", "r²SCAN single point with band energies, 2 runs (39 atoms, bands at 1 k-point): 18 s (12 k-points) and 29 s (3×3×3 k-mesh) on 4 vCPUs (AMD EPYC).", "HSE06 single point (39 atoms, 12 k-points): 32 s on 16 vCPUs (AMD EPYC).", "HSE06 single point, 3 runs (cell with vacuum): from 67 s (78 atoms, 4 k-points) to 10 min (117 atoms, 6 k-points) on 16 vCPUs (AMD EPYC), summing to 13 min.", "r²SCAN relaxation in a fixed cell (78 atoms, 4 k-points, cell with vacuum, 9 steps): 23 s on 16 vCPUs (AMD EPYC).", "Together these used 25 vCPU-hours.", "These runs were for 3 cuts of its faces together."]}}